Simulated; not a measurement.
{"formula": "BaSrCd2F8", "space_group": "I-4", "property": "electric field gradients and quadrupole couplings", "method": {"name": "r²SCAN", "program": "dft", "known_error": "In our tests on 74 crystals, 83 quadrupole couplings of various elements lay typically 10% from the measured ones, and within 25% four times in five, though small ones can be far off."}, "notes": ["The gradients are for atoms at rest. Vzz is the tensor's principal value of largest size. A coupling is the size of eQVzz/h, for the isotope's tabulated quadrupole moment Q (Stone, IAEA, INDC(NDS)-0833, 2021). A site's number counts its element's sites in the structure's order.", "The remaining notes are on the crystal's structure and ground state.", "The gap of a halide in r²SCAN is typically 25 to 35% too narrow, by our tests."], "structure": {"cell": {"a": 5.741, "c": 11.493}, "sites": [["Ba", "2a", 0, 0, 0], ["Sr", "2c", 0, 0.5, 0.25], ["Cd", "2b", 0, 0, 0.5], ["Cd", "2d", 0, 0.5, 0.75], ["F", "8g", 0.2095, 0.2357, 0.3877], ["F", "8g", 0.229, 0.7295, 0.855]], "relaxed_in": "r²SCAN", "starting_structure": "a calculated one from the Alexandria database"}, "values": {"sites": {"Ba": {"Vzz_1e21_V_per_m2": 2.09, "asymmetry": 0.0, "Vzz_axis": "along c", "isotope": "137Ba", "quadrupole_coupling_size_MHz": 11.9, "highest_NQR_line_MHz": 5.97}, "Sr": {"Vzz_1e21_V_per_m2": 1.66, "asymmetry": 0.0, "isotope": "87Sr", "quadrupole_coupling_size_MHz": 12.2, "highest_NQR_line_MHz": 2.04}, "Cd1": {"Vzz_1e21_V_per_m2": -1.18, "asymmetry": 0.0}, "Cd2": {"Vzz_1e21_V_per_m2": 1.96, "asymmetry": 0.0}, "F1": {"Vzz_1e21_V_per_m2": 4.63, "asymmetry": 0.51}, "F2": {"Vzz_1e21_V_per_m2": 4.82, "asymmetry": 0.35}}}, "ground_state": {"method": "r²SCAN", "program": "dft", "energy_above_hull_meV_per_atom": 49, "magnetic_order": "none"}, "run_times": {"this_property": ["r²SCAN single point with electric field gradients (12 atoms, 200 k-points): 28 s on 4 vCPUs (Intel Xeon)."]}}